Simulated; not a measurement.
{"formula": "V12PdSi3", "space_group": "Pmmm", "property": "magnetic ground state among collinear orders", "method": {"name": "r²SCAN", "program": "dft", "known_error": "On metals of V to Ni other than oxides and halides in our tests, it told rightly whether a magnet has a net moment or is an antiferromagnet in 82 of 96, made strong magnets' net moments 14% too large on average, and gave moments to 13 of 22 that have no magnetic order. Its competing phases and elements may have used any of our builds. Put on one zero, their energies agreed within 0.13 meV per atom in nine of ten, but about one magnetic run in fifty ended in another state."}, "notes": ["The moments are spins alone, and a site's is that within a sphere whose radius is about 0.4 of its atom's shortest bond.", "A label such as V1 counts that element's sites, in the structure's order.", "Plain r²SCAN's moments in the antiferromagnetic metals that we tested were about right where the measured ones are large, but 1 to 2 μB too high where those are about 2 μB or less. Plain r²SCAN also gives moments, small or large, to many metals that have no magnetic order."], "caution": "Some of these results are doubtful; see the notes after them.", "values": {"magnetic_order": "antiferromagnetic", "kind_of_order_is_decided_in_this_method": false, "net_moment_μB_per_formula_unit": 0.0, "site_moments_μB": {"V1": [0.4, -0.4], "V2": [0.15, -0.15]}, "list_of_orders": [{"order": "spins opposed in all of the V1–V1 pairs at 2.32 Å (0.4 μB on only half of the V)", "energy_meV_per_magnetic_atom": -1.1}, {"order": "no moments", "energy_meV_per_magnetic_atom": 0}]}, "structure": {"cell": {"a": 4.702, "b": 4.707, "c": 9.398}, "sites": [["V", "2m", 0, 0.2467, 0], ["V", "2n", 0, 0.25, 0.5], ["V", "2s", 0.5, 0, 0.1213], ["V", "2s", 0.5, 0, 0.3695], ["V", "4x", 0.2461, 0.5, 0.2553], ["Pd", "1f", 0.5, 0.5, 0], ["Si", "1h", 0.5, 0.5, 0.5], ["Si", "2q", 0, 0, 0.2521]], "relaxed_in": "r²SCAN", "starting_structure": "a calculated one from the Alexandria database"}, "ground_state": {"method": "r²SCAN", "program": "dft", "energy_above_hull_meV_per_atom": 9}, "notes_on_the_results": {"notes": ["By their coarse meshes of k-points, the list's energies can be several meV off.", "The magnetic order is undecided, since the lowest states are too close to rank with confidence. The values are for one of them. Spins are opposed in all of the V1–V1 pairs at 2.32 Å and in all at 2.38 Å. The spins form alternating (010) layers, 2.4 Å apart. DFT often gives a metal weak moments that the real one lacks, so this one's may not be real.", "This is the lowest state found from 15 collinear starts. The list's distances and energies, per magnetic atom, are from rougher runs with fewer k-points, on the structure relaxed from parallel spins. The order that ends lowest has all of V1–V1 at 2.32 Å and all of V2–V2 at 2.35 Å opposed. With the full k-points, and relaxed only where that promised a gain, this state lies 1.3 meV per magnetic atom below the state without moments. Relaxing this order promised next to no gain, so its structure is the one to which the parallel start relaxed. The atoms that count as magnetic here are 1/6 of the V."]}}